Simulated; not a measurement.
{"formula": "Ir2Cu2Zn5", "space_group": "P-1", "property": "Mössbauer parameters", "of": {"nucleus": "193Ir"}, "method": {"name": "r²SCAN", "program": "dft", "known_error": "These runs use's own PAW data, which differ from the ground state's."}, "notes": ["Spin–orbit coupling is left out, which can move the gradients at and beside Ir. In our tests it moved some heavy elements' by next to nothing, and Bi's in Bi₂Se₃ by over half.", "Where the asymmetry is near 1, the signs and Vzz's axis say little."], "values": {"sites": {"Ir": {"isomer_shift_mm_per_s": -0.54, "quadrupole_splitting_mm_per_s": -1.31, "Vzz_1e21_V_per_m2": -7.43, "asymmetry": 0.95, "Vzz_axis": "at 26° to its shortest bond (to Zn)"}}}, "structure": {"cell": {"a": 4.531, "b": 4.586, "c": 6.805, "alpha": 74.34, "beta": 81.45, "gamma": 60.81}, "sites": [["Ir", "2i", 0.3014, 0.5699, 0.3268], ["Cu", "2i", 0.3348, 0.3335, 1.0002], ["Zn", "1a", 0, 0, 0], ["Zn", "2i", 0.0276, 0.762, 0.672], ["Zn", "2i", 0.362, 0.1046, 0.6705]], "relaxed_in": "r²SCAN", "starting_structure": "a calculated one from the Alexandria database"}, "ground_state": {"method": "r²SCAN", "program": "dft", "energy_above_hull_meV_per_atom": 51, "magnetic_order": "none"}, "notes_on_the_results": {"notes": ["The parameters are for atoms at rest. Velocities are for the γ ray of 73 keV. The splitting has the sign of eQVzz, for the ground level's tabulated quadrupole moment Q of +751 mb (Stone, IAEA, INDC(NDS)-0833, 2021).", "By Löwdin's projections in the DFT code, Ir's d orbitals hold 8.59 electrons, and dxy + dx²−y² − (dxz + dyz)/2 − dz² is +0.07, with z along the axis of Vzz. These counts move charge from anions to cations, so they compare only between sites with like neighbours, and to about 0.03 electron. A positive imbalance makes Vzz more positive, but uneven p orbitals, which aren't counted, often outweigh it.", "The isomer shift is against Ir metal, from the density at the nucleus by a straight line that is fitted to the measured shifts of 7 sites. So few sites make the known error itself unsure, and five of them are complex ions, which we calculated in salts of our own choice."]}, "run_times": {"this_property": ["r²SCAN single point with electric field gradients (9 atoms, 3,564 k-points): 47 s on 16 vCPUs (Intel Xeon).", "r²SCAN single point with electric field gradients on a coarser k-mesh as a check (9 atoms, 1,764 k-points): 70 s on 16 vCPUs (Intel Xeon).", "r²SCAN single point (9 atoms, 847 k-points): 38 s on 16 vCPUs (AMD EPYC).", "Together these used 41 vCPU-minutes."]}}